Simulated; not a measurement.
{"formula": "Sr2CoMoO6", "space_group": "C2/m", "property": "a calculation that gave no result", "of": {"calculation": "a core-hole calculation", "settings": {"element": "Co"}}, "method": {"name": "a core-hole calculation in r²SCAN, for the crystal as relaxed in r²SCAN+U (U = 2.3 eV on Co and 2.7 eV on Mo)", "program": "VASP 6.6.1"}, "notes": ["The remaining notes are on the crystal's structure and ground state.", "In our tests on oxides, the gap in r²SCAN with a U missed measured ones by 0.5 eV on average, and was about as often too wide as too narrow.", "r²SCAN+U can choose the wrong magnetic order, or give one to a crystal that really has none.", "With a U, an order of the d orbitals can distort a crystal far more than it really does."], "structure": {"cell": {"a": 9.689, "b": 5.58, "c": 5.632, "beta": 125.52}, "sites": [["Sr", "4i", 0.2512, 0, 0.7553], ["Co", "2a", 0, 0, 0], ["Mo", "2d", 0, 0.5, 0.5], ["O", "4i", 0.2602, 0, 0.3149], ["O", "8j", 0.0289, 0.2593, 0.7677]], "relaxed_in": "r²SCAN+U (U = 2.3 eV on Co and 2.7 eV on Mo)", "starting_structure": "a calculated one from the Materials Project"}, "ground_state": {"method": "r²SCAN+U", "program": "our DFT code", "energy_above_hull_meV_per_atom": 0, "magnetic_order": "antiferromagnetic"}, "notes_on_the_results": {"notes": ["The electrons did not reach self-consistency.", "The remaining notes are on the crystal's structure and ground state.", "The crystal's relaxation began in space group Fm-3m with 10 atoms in the primitive cell, and didn't keep that symmetry."]}, "run_times": {"this_calculation": ["VASP, r²SCAN ground state with its core levels (20 atoms, 192 k-points, spin-polarised): 17 min on 16 vCPUs (AMD EPYC).", "VASP, r²SCAN ΔSCF core-level binding energy from a ground state and a core-hole run, with its SCF unconverged (60 atoms, 12 k-points, spin-polarised): 5.7 h on 16 vCPUs (AMD EPYC).", "Together these used 96 vCPU-hours."]}}